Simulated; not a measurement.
{"formula": "CdSiP2", "space_group": "I-42d", "property": "point defect", "of": {"defect": "interstitial H"}, "method": {"name": "r²SCAN supercell at one k-point, searched from several starting structures in PBEsol, corrected for its size, and set against HSE06's band edges, with the energies of the states that are stable or nearly so from a larger supercell of 96 atoms", "program": "VASP 6.6.1, with our DFT code for the band edges and the permittivity, and pydefect 0.10.1 for the correction", "known_error": "Hydrogen's levels were 0.07 eV from measured ones on average in eight semiconductors; formation energies were 0.5 eV off for Schottky and Frenkel pairs, nearly all in halides, and a like calculation of neutral oxygen vacancies was 0.8 eV off; those tests had no larger supercell."}, "notes": ["Charges from +1 to −1 were calculated, in a supercell of 48 atoms whose images lie 10.4 Å apart. There, at one mean-value k-point, away from Γ, VASP relaxed twelve defect structures with PBEsol, and then, with r²SCAN, the best at each charge that the defect held. A relaxation stops, often at its first step in the second functional, once it is predicted to gain under 4 meV more in the first or 8 meV in the second, and that gain is counted. One that runs out of steps may have up to 50 meV left. The size correction (after Kumagai and Oba) uses a static permittivity of 11.8 to 12.3 by axis.", "H₂ is taken as no richer than at 1000 K and 1 bar, and all else is at 0 K.", "Only its likeliest places were calculated, so a lower one may have been missed. Only the nearest neighbours are listed, so longer bonds may be left out.", "The remaining notes are on the crystal's structure and ground state.", "The gap in r²SCAN is typically 20 to 30% too narrow, by our tests."], "structure": {"cell": {"a": 5.694, "c": 10.482}, "sites": [["Cd", "4a", 0, 0, 0], ["Si", "4b", 0, 0, 0.5], ["P", "8d", 0.2962, 0.25, 0.125]], "relaxed_in": "r²SCAN", "starting_structure": "a calculated one from the Open Quantum Materials Database"}, "values": {"host_band_gap_eV": 2.01, "stable_charges": [1, -1], "transition_levels": [{"charges": "+1/-1", "above_valence_band_eV": 1.46, "below_conduction_band_eV": 0.55}], "formation_energy_with_fermi_level_at_valence_band_top_eV": {"+1": 0.47, "-1": 3.39}, "formation_energy_with_fermi_level_in_mid_gap_eV": 1.48, "growth_for_these_energies": {"favours_the_defect": "most", "chemical_potentials_from_elements_at_0_K_eV": {"H": -0.71}, "in_equilibrium_with": ["H₂ gas at 1000 K and 1 bar"]}}, "ground_state": {"method": "r²SCAN", "program": "our DFT code", "energy_above_hull_meV_per_atom": 0, "magnetic_order": "none"}, "notes_on_the_results": {"notes": ["Aligned by the mean electrostatic potential, HSE06's valence-band top lies 0.30 eV below r²SCAN's, and its conduction-band bottom 0.10 eV above r²SCAN's, whose gap is 1.61 eV with the supercell's settings. Unless it is said below, a deep level stays put while those edges move, so its depth changes by that edge's shift.", "With r²SCAN, VASP also relaxed the states that are stable or nearly so in a larger supercell, of 96 atoms whose images lie 13.2 Å apart, and corrected them likewise. That changed their energies by +0.02 eV at +1, 0.00 eV at 0 and +0.09 eV at −1. The results include those changes, while the structures and any other state's energy are the first cell's. Counting from the valence-band top, the first cell alone gave (+1/−1) at 1.42 eV.", "The level (+1/−1) takes more than one electron at once (negative U), and there the charge 0 lies 0.52 eV higher by a hydrogen-like estimate.", "At a charge of +1, it has 1 P at 1.39 Å. At a charge of −1, it has 1 Si at 1.54 Å."]}, "run_times": {"this_property": ["Our DFT code, r²SCAN single point (8 atoms, 75 k-points): 7 s on 4 vCPUs (AMD EPYC).", "Our DFT code, HSE06 single point with band energies (8 atoms, 75 k-points, bands at 3 k-points): 36 s on 16 vCPUs (AMD EPYC).", "Our DFT code, r²SCAN single point with band energies (8 atoms, 5×5×5 k-mesh, bands at 4 k-points): 8 s on 4 vCPUs (AMD EPYC).", "Our DFT code, r²SCAN DFPT Γ-point phonons, permittivity and Born charges with their ground state (8 atoms, 5×5×5 k-mesh, further k-points of its own for the field's response): 20 s on 16 vCPUs (AMD EPYC).", "pydefect, finite-size charge corrections, 14 runs: 2 to 3 s each on 4 vCPUs (Intel Xeon), summing to 32 s.", "Its runs, timed or not, include those on the perfect crystal, and any on an element, but not those behind its hull of competing phases."]}}